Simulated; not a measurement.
{"formula": "NbMnP", "space_group": "Pnma", "property": "magnetic moments under pressure", "method": {"name": "r²SCAN, from cells of slightly less and more volume with the shape and atoms relaxed, at 0 K", "program": "dft", "known_error": "In our tests of r²SCAN on three strongly magnetic metals, the net moment's fall with pressure was within 12% of the measured one in two of them, but three times too small in YFe₂, and in 29 crystals whose d ln m/d ln V was 1 or more, another meta-GGA found no magnetic order in half, and typically differed by a factor of two in the rest."}, "notes": ["r²SCAN can give V, Cr or Mn moments that are too large, or that the real metal lacks, and may then make it far too soft. In one test, on ten metals in which a third or more of the atoms were of those elements and had at least 1 μB, three bulk moduli were 24 to 43% below the measured ones, and the rest within 18%.", "The remaining notes are on the crystal's structure and ground state.", "r²SCAN can give a metal moments that are too large, or that the real one lacks, and can choose the wrong order."], "structure": {"cell": {"a": 6.22, "b": 3.504, "c": 7.421}, "sites": [["Nb", "4c", 0.0332, 0.25, 0.1669], ["Mn", "4c", 0.1392, 0.25, 0.5611], ["P", "4c", 0.267, 0.25, 0.8678]], "relaxed_in": "r²SCAN", "starting_structure": "a calculated one from the Materials Project"}, "values": {"log_moment_slope_with_log_volume": 2.12, "hydrostatic_bulk_modulus_GPa": 181}, "ground_state": {"method": "r²SCAN", "program": "dft", "energy_above_hull_meV_per_atom": 0, "magnetic_order": "antiferromagnetic"}, "notes_on_the_results": {"notes": ["With 2% less and more volume (steps of 0.02 in ln V), and the shape and atoms relaxed, in the same magnetic order, the pressure changes by +3.80 and −3.44 GPa, which is a bulk modulus of 181 GPa. Each 1% of volume changes a by 0.29%, b by 0.27% and c by 0.44%.", "The integral of the spin density's size, which is 0.99 μB per atom, changes by −4.32% when squeezed and by +4.17% when stretched, so d ln m/d ln V is 2.12."]}, "run_times": {"this_property": ["r²SCAN relaxation in a fixed cell, 6 runs (12 atoms, 540 k-points, spin-polarised): from 28 s (2 steps) to 70 s (4 steps) on 16 vCPUs, summing to 4.5 min."]}}